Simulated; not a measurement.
{"material": "amorphous SiO₂/largely crystalline HfO₂ with an oxide layer of 50% Ce and 50% Sr", "family": "dipole layers between amorphous silica and largely crystalline hafnia", "design": {"dopant": "Sr", "codopant": "Ce", "share": 50}, "added_cations_1e14_per_cm2": {"Ce": 3.63, "Sr": 3.63}, "method": "Learned potentials made this structure. NEP89 quenched the two films, and PET-MAD relaxed them, and then, with every mass set to 25 u, melted the middle of the stack at 5000 K, held it at 3200 K for 4.5 ps, cooled it to 1400 K in 9 ps and then to 100 K, and relaxed it. r²SCAN at 500 eV (PAW, Γ point, dipole correction) then relaxed it for up to 12 steps, towards 0.12 eV/Å. Atoms tagged 0 stayed where the potentials put them, and those tagged 2 moved as one body. The undoped stacks' and crystalline oxides' values were calculated beforehand in the DFT code, with the same PAW files. A threshold shift is the vacuum step of a blank, which is the same stack with a layer of HfO₂, less this stack's.", "check_against_measurements": "This method missed its check: for six elements, differences between mean shifts were 0.32 V off, where 0.25 was allowed and predicting no change gives 0.44. That supports a large change's direction, and not its size. The other quantities are unchecked. No measured shift was compared for Ce. Measured with Sr alone, in other stacks: the most negative of five caps of unknown dose (Kirsch et al., Applied Physics Letters, 2008), whose shifts were 0.25 to 0.6 V in size (Sivasubramani et al., VLSI Symposium 2007).", "limits": "There is no silicon channel, gate metal or fixed charge, and the layer was put at the interface by hand. The potentials have no explicit long-range electrostatics. PET-MAD's energies favour large dipoles more than r²SCAN's do, so it probably exaggerates differences between layers. The slab's free faces can set its gap. The melt's height is fixed by an assumed volume for each oxide, which the added thickness mostly repeats.", "note": "This is one small glass. Its step scatters from glass to glass by 0.6 to 1.2 V, depending on the layer, so only the mean of many is a prediction. A state's shares are as the DFT code divides it among the atoms, and another division would give other shares.", "zero_of_the_shifts": "The blank only adds HfO₂ to HfO₂, which should shift nothing, yet its vacuum step lies 0.26 ± 0.05 V from that of the stack with no layer, for an unknown cause. So the zero of these shifts is unsure by about that much, and those from the blank were mostly more negative than the measured ones.", "threshold_shift_of_all_cells_V": {"mean": -0.709, "standard_error": 0.071, "cells": 123, "mean_from_the_stack_with_no_layer": -0.44}, "left_out_of_the_mean_because": "the gap was under 0.2 eV", "r2SCAN": {"vacuum_step_hafnia_less_silica_eV": 1.04, "slab_gap_eV": 0.035, "highest_filled_state_shares": {"O": 0.95, "Si": 0.0, "Hf": 0.04, "Sr": 0.0, "Ce": 0.0}, "lowest_empty_state_shares": {"O": 0.03, "Si": 0.0, "Hf": 0.0, "Sr": 0.0, "Ce": 0.97}, "threshold_shift_V": -2.501, "largest_force_left_eV_per_angstrom": 0.07, "dopants": {"Ce": {"effective_coordination_number": 3.71, "oxygen_bond_angstrom": 2.145, "share_of_its_oxygens_on_Si": 0.56, "share_of_its_oxygens_on_Hf": 0.33}, "Sr": {"effective_coordination_number": 4.99, "oxygen_bond_angstrom": 2.516, "share_of_its_oxygens_on_Si": 0.56, "share_of_its_oxygens_on_Hf": 0.33}}, "Si_O_Si_bridges": 41, "oxygens_on_one_Si": 14, "O_O_bonds": 0}, "structure_from_the_learned_potentials": {"cell_angstrom": [10.5, 10.5, 29.0], "elements": "O Si O O O O O O O O O O O Si Si Si O O Si Si O O O O Si Si O Si Si O Si O Si O O O O Si O Si Si O O O Si O O O O O Si O O O O O O O Si O Si O Si O O Si Si Si Si O O O Hf O O Hf Hf O O O O O O O O O O O O Hf O O O Hf O Hf O O O O O O Hf O Hf O O Hf Hf Hf O O Hf O O O Hf Hf O O O O Hf O Hf Hf O Hf O Hf O Hf O O Hf Hf O O O Hf O O O Hf O O Sr O Sr Ce O Ce O O O O Ce Sr Sr O O O O Ce", "tags": "01100111000100001100110111110001100100111000001010010110000111100011001111121122222111212221111211212221112211212222112211212122112221122211121211111111111111111111", "positions_angstrom": [[9.02, 7.674, 5.89], [7.896, 8.232, 12.201], [3.3, 5.712, 10.156], [6.569, 7.898, 8.5], [5.704, 0.952, 7.542], [3.724, 8.215, 10.761], [5.661, 7.305, 14.585], [3.035, 1.529, 9.556], [7.184, 9.766, 5.952], [5.627, 4.313, 5.324], [6.888, 3.154, 7.209], [8.186, 2.366, 14.054], [9.786, 10.264, 5.85], [10.114, 6.482, 6.228], [3.222, 9.884, 6.17], [6.782, 3.162, 5.581], [8.928, 8.377, 13.381], [1.853, 1.309, 13.358], [4.653, 4.762, 6.59], [9.652, 3.538, 5.865], [5.716, 6.279, 10.216], [1.277, 7.364, 10.586], [3.261, 10.345, 7.722], [5.548, 2.627, 9.597], [5.875, 6.346, 13.348], [1.891, 6.226, 9.591], [1.655, 9.835, 9.912], [1.041, 10.416, 13.175], [9.175, 4.836, 8.487], [6.327, 1.685, 5.09], [5.993, 0.391, 6.018], [7.086, 10.243, 9.651], [4.285, 2.007, 10.537], [0.166, 2.249, 5.723], [3.303, 5.57, 6.165], [3.882, 7.176, 16.593], [5.41, 5.811, 7.556], [2.508, 6.942, 6.582], [5.027, 0.646, 11.13], [4.316, 6.679, 10.926], [7.691, 8.819, 9.197], [2.224, 7.022, 8.175], [3.272, 8.268, 6.09], [9.987, 6.098, 7.82], [8.67, 9.215, 6.381], [1.891, 0.118, 5.549], [8.439, 8.269, 10.554], [4.352, 3.371, 7.426], [7.691, 1.427, 11.334], [10.084, 5.055, 5.418], [0.534, 0.724, 6.252], [9.24, 4.204, 9.996], [1.067, 7.062, 5.871], [4.009, 3.04, 11.667], [10.464, 3.822, 12.241], [8.748, 9.251, 8.002], [8.274, 3.358, 5.009], [9.363, 3.619, 7.448], [5.638, 2.512, 8.015], [6.147, 4.845, 13.864], [6.586, 0.248, 11.165], [4.484, 6.355, 12.468], [0.196, 3.789, 10.661], [4.597, 10.316, 5.45], [0.81, 0.624, 7.882], [6.348, 6.304, 8.756], [7.186, 1.656, 15.19], [2.165, 8.679, 10.984], [2.168, 0.381, 8.772], [7.698, 5.417, 8.751], [7.113, 6.798, 12.349], [1.05, 4.852, 9.72], [0.287, 7.726, 18.607], [3.808, 6.218, 20.007], [7.309, 8.98, 20.261], [2.038, 0.838, 23.558], [2.064, 10.36, 19.84], [0.334, 3.683, 20.352], [3.787, 7.236, 23.99], [3.787, 10.044, 23.931], [7.286, 10.045, 23.939], [7.289, 1.987, 23.989], [3.788, 4.794, 23.936], [3.79, 1.01, 20.139], [7.231, 3.688, 20.237], [0.29, 6.224, 20.135], [9.028, 4.841, 21.982], [7.226, 2.674, 16.455], [9.037, 7.562, 22.175], [9.037, 0.84, 23.561], [5.536, 10.089, 21.977], [5.678, 6.522, 18.306], [0.309, 1.003, 20.131], [5.529, 10.391, 19.81], [2.081, 9.011, 18.362], [2.038, 6.088, 23.563], [0.183, 7.689, 16.467], [7.293, 6.239, 20.137], [9.027, 10.089, 21.977], [9.125, 3.793, 18.39], [7.286, 4.796, 23.944], [5.537, 4.84, 21.982], [5.539, 0.839, 23.562], [7.434, 7.911, 16.525], [5.583, 5.119, 19.866], [5.399, 3.92, 18.235], [3.788, 1.984, 23.989], [0.288, 3.425, 22.463], [0.311, 2.482, 18.724], [2.025, 5.136, 19.869], [2.035, 4.836, 21.98], [10.33, 0.244, 12.07], [3.79, 8.674, 22.46], [2.038, 2.31, 22.171], [5.538, 7.561, 22.177], [2.035, 10.085, 21.976], [3.745, 7.706, 18.56], [9.03, 5.147, 19.866], [0.286, 10.044, 23.928], [0.289, 7.236, 23.989], [3.85, 4.493, 15.676], [0.275, 8.971, 20.296], [0.288, 8.673, 22.459], [2.016, 3.834, 18.312], [7.288, 3.43, 22.466], [9.056, 10.407, 19.81], [7.289, 7.238, 23.991], [3.788, 3.425, 22.462], [9.142, 1.327, 18.255], [7.36, 2.476, 18.462], [0.29, 1.985, 23.988], [9.036, 6.091, 23.566], [5.54, 2.312, 22.177], [9.046, 6.574, 18.394], [7.372, 7.736, 18.593], [5.539, 6.09, 23.567], [9.038, 2.313, 22.175], [0.287, 4.795, 23.934], [1.96, 6.515, 18.336], [3.778, 2.479, 18.715], [3.786, 3.687, 20.336], [2.038, 7.559, 22.173], [7.824, 0.174, 15.582], [7.287, 8.679, 22.463], [7.301, 0.978, 19.945], [5.457, 9.067, 18.282], [5.571, 9.423, 15.801], [0.754, 3.536, 15.396], [7.476, 3.769, 12.125], [5.382, 5.603, 16.224], [9.116, 9.117, 18.252], [10.4, 2.377, 14.164], [1.904, 9.202, 12.483], [2.061, 1.341, 18.31], [5.688, 1.336, 14.671], [0.266, 10.29, 14.583], [9.18, 8.896, 15.671], [1.782, 5.707, 16.117], [3.88, 2.713, 13.972], [6.794, 9.472, 12.152], [3.802, 8.977, 20.323], [5.454, 1.356, 18.277], [0.434, 2.284, 10.109], [9.602, 0.687, 10.237]]}, "structure_after_r2SCAN": {"cell_angstrom": [10.5, 10.5, 29.0], "elements": "O Si O O O O O O O O O O O Si Si Si O O Si Si O O O O Si Si O Si Si O Si O Si O O O O Si O Si Si O O O Si O O O O O Si O O O O O O O Si O Si O Si O O Si Si Si Si O O O Hf O O Hf Hf O O O O O O O O O O O O Hf O O O Hf O Hf O O O O O O Hf O Hf O O Hf Hf Hf O O Hf O O O Hf Hf O O O O Hf O Hf Hf O Hf O Hf O Hf O O Hf Hf O O O Hf O O O Hf O O Sr O Sr Ce O Ce O O O O Ce Sr Sr O O O O Ce", "tags": "01100111000100001100110111110001100100111000001010010110000111100011001111121122222111212221111211212221112211212222112211212122112221122211121211111111111111111111", "positions_angstrom": [[9.02, 7.674, 5.89], [8.028, 8.302, 12.152], [3.314, 5.736, 10.251], [6.569, 7.898, 8.5], [5.704, 0.952, 7.542], [3.761, 8.247, 10.655], [6.12, 7.41, 14.446], [3.054, 1.491, 9.586], [7.184, 9.766, 5.952], [5.627, 4.313, 5.324], [6.888, 3.154, 7.209], [8.669, 2.515, 13.984], [9.786, 10.264, 5.85], [10.114, 6.482, 6.228], [3.222, 9.884, 6.17], [6.782, 3.162, 5.581], [9.132, 8.533, 13.235], [2.241, 1.379, 13.254], [4.653, 4.762, 6.59], [9.652, 3.538, 5.865], [5.722, 6.268, 10.206], [1.306, 7.36, 10.591], [3.261, 10.345, 7.722], [5.561, 2.61, 9.592], [6.1, 6.404, 13.23], [1.938, 6.222, 9.596], [1.635, 9.815, 9.886], [1.362, 10.538, 13.146], [9.175, 4.836, 8.487], [6.327, 1.685, 5.09], [5.993, 0.391, 6.018], [7.006, 10.256, 9.633], [4.29, 2.05, 10.566], [0.166, 2.249, 5.723], [3.303, 5.57, 6.165], [4.383, 7.546, 16.497], [5.41, 5.811, 7.556], [2.508, 6.942, 6.582], [5.07, 0.731, 11.221], [4.362, 6.731, 10.936], [7.669, 8.862, 9.179], [2.224, 7.022, 8.175], [3.272, 8.268, 6.09], [9.987, 6.098, 7.82], [8.67, 9.215, 6.381], [1.891, 0.118, 5.549], [8.543, 8.417, 10.495], [4.352, 3.371, 7.426], [7.8, 1.378, 11.318], [10.084, 5.055, 5.418], [0.534, 0.724, 6.252], [9.328, 4.26, 9.998], [1.067, 7.062, 5.871], [3.968, 3.149, 11.608], [10.685, 3.809, 12.144], [8.748, 9.251, 8.002], [8.274, 3.358, 5.009], [9.363, 3.619, 7.448], [5.638, 2.512, 8.015], [6.31, 4.871, 13.637], [6.605, 0.267, 11.175], [4.627, 6.556, 12.488], [0.312, 3.768, 10.563], [4.597, 10.316, 5.45], [0.81, 0.624, 7.882], [6.348, 6.304, 8.756], [7.595, 1.863, 15.11], [2.21, 8.678, 10.946], [2.168, 0.381, 8.772], [7.698, 5.417, 8.751], [7.325, 6.825, 12.186], [1.148, 4.815, 9.6], [0.753, 8.11, 18.516], [4.271, 6.639, 19.932], [7.782, 9.409, 20.154], [2.516, 1.275, 23.448], [2.531, 10.776, 19.725], [0.794, 4.114, 20.232], [4.265, 7.674, 23.88], [4.265, 10.481, 23.82], [7.764, 10.483, 23.828], [7.767, 2.424, 23.878], [4.266, 5.231, 23.826], [4.249, 1.433, 20.025], [7.712, 4.103, 20.114], [0.756, 6.647, 20.026], [9.505, 5.278, 21.872], [7.661, 2.931, 16.325], [9.514, 7.999, 22.064], [9.514, 1.277, 23.45], [6.014, 10.526, 21.867], [6.12, 6.909, 18.249], [0.783, 1.423, 20.019], [5.998, 10.803, 19.695], [2.546, 9.415, 18.255], [2.516, 6.526, 23.452], [0.633, 7.973, 16.373], [7.759, 6.656, 20.058], [9.504, 10.527, 21.866], [9.591, 4.187, 18.253], [7.763, 5.234, 23.834], [6.014, 5.278, 21.871], [6.016, 1.276, 23.452], [7.79, 8.123, 16.44], [6.049, 5.516, 19.788], [5.884, 4.325, 18.12], [4.265, 2.422, 23.878], [0.766, 3.862, 22.352], [0.786, 2.885, 18.623], [2.491, 5.548, 19.776], [2.513, 5.273, 21.87], [10.618, 0.403, 12.076], [4.267, 9.112, 22.349], [2.516, 2.747, 22.061], [6.016, 7.999, 22.067], [2.513, 10.522, 21.865], [4.209, 8.111, 18.488], [9.498, 5.539, 19.757], [0.763, 10.481, 23.818], [0.766, 7.674, 23.878], [4.295, 4.772, 15.7], [0.731, 9.399, 20.166], [0.766, 9.111, 22.348], [2.47, 4.251, 18.2], [7.765, 3.867, 22.355], [9.535, 10.8, 19.686], [7.767, 7.675, 23.881], [4.266, 3.863, 22.352], [9.632, 1.712, 18.125], [7.841, 2.853, 18.356], [0.767, 2.422, 23.877], [9.514, 6.528, 23.455], [6.018, 2.749, 22.066], [9.499, 6.961, 18.3], [7.813, 8.114, 18.541], [6.016, 6.527, 23.456], [9.516, 2.751, 22.064], [0.764, 5.232, 23.823], [2.442, 6.922, 18.245], [4.245, 2.883, 18.607], [4.264, 4.112, 20.212], [2.515, 7.996, 22.063], [8.17, 0.38, 15.522], [7.765, 9.116, 22.352], [7.786, 1.392, 19.82], [5.934, 9.461, 18.167], [5.935, 9.589, 15.642], [1.334, 3.74, 15.26], [7.825, 3.812, 12.15], [5.842, 5.916, 16.241], [9.546, 9.484, 18.109], [10.859, 2.538, 14.16], [2.052, 9.214, 12.454], [2.534, 1.745, 18.174], [6.127, 1.615, 14.477], [0.6, 10.475, 14.553], [9.531, 9.077, 15.621], [2.232, 5.971, 16.104], [4.264, 3.04, 13.97], [6.841, 9.475, 12.132], [4.28, 9.406, 20.199], [5.918, 1.765, 18.182], [0.396, 2.255, 9.976], [9.666, 0.597, 10.347]]}, "run_times": ["melt and quench of 2 cells with the learned potential PET-MAD, 64 runs (164 atoms): 2,319 to 6,924 s each on 4 vCPUs (AMD EPYC, Intel Xeon).", "r²SCAN relaxation, 128 runs (164 atoms): 512 to 8,379 s each on 16 vCPUs (AMD EPYC, Intel Xeon).", "HSE06 single point, 4 runs (164 atoms): 915 to 1,430 s each on 16 vCPUs (Intel Xeon)."]}